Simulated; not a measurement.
{"formula": "Ti2AlC", "space_group": "P6_3/mmc", "property": "the elastic constants, and the bulk, shear and Young's moduli", "method": {"name": "small strains, starting from the crystal as relaxed in r²SCAN", "program": "VASP 6.6.1", "run_in": "r²SCAN", "as_run": ["VASP strained the relaxed crystal, in r²SCAN."], "in_general": "The cell is strained slightly along each independent direction, its atoms are relaxed, and the elastic constants are read from the stresses, in the ground state's own method and magnetic order. The moduli are Hill's means for a dense polycrystal at 0 K. They say how a perfect crystal gives at first, and nothing of when it yields or breaks. Our DFT code, VASP or ABINIT gives the forces and stresses, and our own scripts fit the constants to them. Outside our DFT code they also relax the atoms, and they correct VASP's stress for its cutoff."}, "notes": ["VASP strained the relaxed crystal, in r²SCAN."], "structure": {"cell": {"a": 3.055, "c": 13.707}, "sites": [["Ti", "4f", "1/3", "2/3", 0.5836], ["Al", "2c", "1/3", "2/3", 0.25], ["C", "2a", 0, 0, 0]], "relaxed_in": "r²SCAN", "starting_structure": "a calculated one from the Materials Project"}, "values": {"bulk_modulus_in_GPa": 148, "shear_modulus_in_GPa": 124, "Young's_modulus_in_GPa": 290}, "notes_on_the_results": {"notes": ["Elastic constants in GPa (atoms relaxed under strains of about 2%, x along a and y in the plane of a and b): C₁₁ = 326, C₁₂ = 66.8, C₁₃ = 63.6, C₃₃ = 295, C₄₄ = 119.", "A polycrystal, by Hill's mean: bulk modulus 148 GPa, shear modulus 124 GPa, Young's modulus 290 GPa, Poisson's ratio 0.17."]}, "run_times": {"this_calculation": ["The learned potential PET-OMat, finite-difference Hessian to precondition DFT's relaxation, 4 runs (8 atoms): 6 to 7 s each on 4 vCPUs (AMD EPYC), summing to 25 s.", "VASP, r²SCAN relaxation in a fixed cell for the elastic constants, 2 runs (8 atoms, 2,420 k-points): 9.2 min (4 steps) and 9.3 min (3 steps) on 16 vCPUs.", "VASP, r²SCAN relaxation in a fixed cell for the elastic constants, 2 runs (8 atoms, 2,420 k-points, 3 steps): 17 to 33 min each on 32 vCPUs.", "Together these used 32 vCPU-hours."]}}